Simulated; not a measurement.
{"formula": "LiBaCu2P2", "space_group": "P-3m1", "property": "electric field gradients and quadrupole couplings", "method": {"name": "r²SCAN", "program": "dft", "known_error": "In our tests on 74 crystals, 83 quadrupole couplings of various elements lay typically 10% from the measured ones, and within 25% four times in five, though small ones can be far off."}, "notes": ["The gradients are for atoms at rest. Vzz is the tensor's principal value of largest size. A coupling is the size of eQVzz/h, for the isotope's tabulated quadrupole moment Q (Stone, IAEA, INDC(NDS)-0833, 2021)."], "caution": "Some of these results are doubtful; see the notes after them.", "structure": {"cell": {"a": 4.055, "c": 7.434}, "sites": [["Li", "1a", 0, 0, 0], ["Ba", "1b", 0, 0, 0.5], ["Cu", "2d", "1/3", "2/3", 0.1374], ["P", "2d", "1/3", "2/3", 0.8021]], "relaxed_in": "r²SCAN", "starting_structure": "a calculated one, made by putting other elements into a structure from the Materials Project or the Crystallography Open Database and relaxing it with the learned potential PET-OMat"}, "values": {"sites": {"Li": {"Vzz_1e21_V_per_m2": 0.02}, "Ba": {"Vzz_1e21_V_per_m2": -9.2, "asymmetry": 0.0, "isotope": "137Ba", "quadrupole_coupling_size_MHz": 52.5, "highest_NQR_line_MHz": 26.2}, "Cu": {"Vzz_1e21_V_per_m2": 2.1, "asymmetry": 0.0, "Vzz_axis": "along c (towards a neighbouring P)", "isotope": "63Cu", "quadrupole_coupling_size_MHz": 11.2, "highest_NQR_line_MHz": 5.59}, "P": {"Vzz_1e21_V_per_m2": -0.63, "asymmetry": 0.0}}}, "ground_state": {"method": "r²SCAN", "program": "dft", "energy_above_hull_meV_per_atom": 21, "magnetic_order": "none"}, "notes_on_the_results": {"notes": ["By Löwdin's projections, Cu's d orbitals hold 9.71 electrons, and dxy + dx²−y² − (dxz + dyz)/2 − dz² is 0.00, with z along the axis of Vzz. These counts move charge from anions to cations, so they compare only between sites with like neighbours, and to about 0.03 electron. A positive imbalance makes Vzz more positive, but uneven p orbitals, which aren't counted, often outweigh it.", "At Li, Ba and P, a coarser mesh of k-points may change the gradient by up to a quarter, or by 0.04 × 10²¹ V/m² where it is small.", "At Li the asymmetry comes out as 0.00, and 7Li's coupling and highest NQR line as 0.021 and 0.011 MHz. Only Vzz is given as a value, and it shows only that the gradient is near zero, since in a metal so small a one may be mostly the k-mesh's noise."]}, "run_times": {"this_property": ["r²SCAN single point with electric field gradients (6 atoms, 4,400 k-points): 20 s on 16 vCPUs (Intel Xeon).", "r²SCAN single point with electric field gradients (6 atoms, 2,187 k-points): 37 s on 4 vCPUs (Intel Xeon).", "r²SCAN single point (6 atoms, 1,029 k-points): 51 s on 4 vCPUs (Intel Xeon).", "Together these used 11 vCPU-minutes."]}}